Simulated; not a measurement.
{"formula": "Sc14HfZr", "space_group": "Amm2", "property": "Bader charges", "method": {"name": "r²SCAN, with Bader's analysis of the density", "program": "our DFT code", "known_error": "In our tests on over 100 crystals, our DFT code's and VASP's mean charges of an element differed by 0.01 e in the median, and by about 0.3 e at most, in perchlorates, where our DFT code's match a calculation with all the electrons."}, "notes": ["A Bader charge is not an oxidation state: in a salt it's usually smaller, and in an alloy it also counts how the atoms share the space.", "Our own script averages the atoms' charges, and gives any maximum of the density on a bond between two like atoms of a non-metal or metalloid to those atoms.", "Electrons between the atoms, as in an electride, count as an atom's unless the density has a maximum there.", "The values leave out spin–orbit coupling.", "The remaining notes are on the crystal's structure and ground state.", "r²SCAN can give a metal moments that are too large, or that the real one lacks, and can choose the wrong order."], "caution": "Some of these results are doubtful; see the notes after them.", "values": {"mean_charges_e": {"Sc": null, "Hf": -3.0, "Zr": -2.21}, "mean_basin_volumes_Å3": {"Sc": 20.8, "Hf": 48.0, "Zr": 42.5}, "electrons_outside_the_atoms_per_formula_unit": null}, "structure": {"cell": {"a": 10.518, "b": 6.556, "c": 11.404}, "sites": [["Sc", "2a", 0, 0, 0], ["Sc", "2a", 0, 0, 0.5], ["Sc", "4c", 0.2548, 0, 0.1649], ["Sc", "4c", 0.2563, 0, 0.6643], ["Sc", "4d", 0, 0.2501, 0.2495], ["Sc", "4e", 0.5, 0.2496, 0.2514], ["Sc", "8f", 0.2565, 0.2493, 0.4175], ["Hf", "2b", 0.5, 0, 0.4987], ["Zr", "2b", 0.5, 0, 0.9993]], "relaxed_in": "r²SCAN", "starting_structure": "a calculated one from the Alexandria database"}, "ground_state": {"method": "r²SCAN", "program": "our DFT code", "energy_above_hull_meV_per_atom": 12, "magnetic_order": "ferromagnetic", "kind_of_order_is_decided_in_this_method": false}, "notes_on_the_results": {"notes": ["The density has maxima away from the nuclei, whose 1.46 electrons per formula unit belong to no atom.", "Some are so faint that a small change of the density could remove them. Sc has +0.48 e with them and about +0.37 without, so its charge is not settled.", "The basins leave out 3% of the cell, where the density is under 0.001 electrons per bohr³ or belongs to no atom.", "The remaining notes are on the crystal's structure and ground state.", "The magnetic order is undecided, since the lowest states are too close to rank with confidence."]}, "run_times": {"this_property": ["Our DFT code, r²SCAN single point with Bader charges (16 atoms, 600 k-points, spin-polarised): 4.3 min on 16 vCPUs (AMD EPYC)."]}}